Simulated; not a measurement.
{"formula": "BaCa3Se4", "space_group": "P6_3/mmc", "property": "lattice thermal conductivity", "of": {"temperature_K": 600}, "method": {"name": "the phonons' Boltzmann equation with three-phonon, four-phonon and isotope scattering, and wave-like tunnelling between branches, on forces from r²SCAN+rVV10", "program": "The DFT code, phono3py 4.13 and FourPhonon 1.3, with our own scripts for the force constants", "known_error": "In our test of r²SCAN near 300 K on 44 crystals that are bonded in three dimensions, it lay typically 13% above single crystals' measured values and 50% above polycrystals', and one in ten was off by a factor of 2."}, "notes": ["Ba and Ca are ordered here on sites with like surroundings, over which a real sample may mix them at random. The conductivity is the ordered model's. Scattering by disorder is left out, so the disordered alloy's may be several times lower, above all where it mixes unlike masses.", "The conductivity is a mean over directions, for the perfect lattice as it is at 0 K, whether or not that survives to this temperature.", "The force constants were fitted to the forces in 54 randomly displaced supercells, with Born charges found by perturbation theory with r²SCAN.", "The strongest bonds set the cubic forces' share, which says little of a loosely held atom.", "The carriers' medians are weighted by the heat that each mode carries, and that of the free path needn't be the product of the other two. These medians follow whichever modes still carry the heat, so more scattering can raise them.", "Branches are counted from the lowest at each wavevector.", "The phonons' mesh has 507 wavevectors, and a listed mode's share of the heat is that of all its equivalent wavevectors together. The modes nearest Γ also stand for the longer waves that the mesh misses, so their shares, and those of the lowest frequencies, depend on the mesh. The four-phonon rates are sampled at random, so the lifetime and share of a mode that is scattered mostly that way can be far off.", "Tunnelling between branches is in the conductivity, and is left out of the shares of the heat and of the medians.", "An element's sites are numbered in the order in which the structure lists them.", "Wavevectors q are in the reciprocal axes of the conventional cell.", "The remaining notes are on the crystal's structure and ground state.", "The gap in r²SCAN+rVV10 is typically 20 to 30% too narrow, by our tests."], "structure": {"cell": {"a": 4.267, "c": 28.421}, "sites": [["Ba", "2c", "1/3", "2/3", 0.25], ["Ca", "2a", 0, 0, 0], ["Ca", "4f", "1/3", "2/3", 0.6181], ["Se", "4e", 0, 0, 0.1768], ["Se", "4f", "1/3", "2/3", 0.0591]], "relaxed_in": "r²SCAN+rVV10", "starting_structure": "a calculated one from the Alexandria database"}, "values": {"conductivity_W_per_m_K": 2.4, "conductivity_by_axis_W_per_m_K": {"a": 2.5, "b": 2.5, "c": 2.1}, "isotopically_pure_conductivity_W_per_m_K": 2.4, "conductivity_in_100_nm_grains_W_per_m_K": 2.0, "conductivity_by_axis_within_one_100_nm_grain_W_per_m_K": {"a": 2.1, "b": 2.1, "c": 1.6}, "frequency_below_which_heat_is_carried_in_100_nm_grains_cm-1": {"50%": 78, "90%": 127}, "percent_of_heat_by_the_lowest_three_branches_in_100_nm_grains": 25, "lattice_thermal_diffusivity_mm2_per_s": 1.6, "isochoric_heat_capacity_MJ_per_m3_K": 1.46, "heat_carriers": {"median_free_path_nm": 8.8, "median_speed_km_per_s": 1.9, "median_lifetime_ps": 5.6, "percent_of_heat_capacity_that_carries_half_the_heat": 4.6}, "frequency_below_which_heat_is_carried_cm-1": {"50%": 70, "90%": 123}, "percent_of_heat_by_frequency_cm-1": {"0 to 20": 8, "20 to 40": 20, "40 to 60": 14, "60 to 80": 16, "80 to 100": 18, "100 to 120": 13, "120 to 140": 6, "140 to 160": 2, "over 160": 4}, "percent_of_heat_by_branch": {"1": 11, "2": 7, "3": 15, "4": 4, "5": 9, "6": 6, "7 to 48": 47}, "modes_that_carry_the_most_heat": [{"branch": 3, "at": "q = (0, 0, 1/3)", "equivalent_wavevectors": 2, "frequency_cm-1": 18, "speed_km_per_s": 4.6, "lifetime_ps": 120, "percent_of_heat": 5.2}, {"branch": 3, "at": "q = (1/13, 0, 0)", "equivalent_wavevectors": 6, "frequency_cm-1": 30, "speed_km_per_s": 4.2, "lifetime_ps": 20, "percent_of_heat": 4.1}, {"branch": 1, "at": "q = (1/13, 0, 1/3)", "equivalent_wavevectors": 12, "frequency_cm-1": 21, "speed_km_per_s": 2.6, "lifetime_ps": 20, "percent_of_heat": 2.6}, {"branch": 5, "at": "q = (1/13, 0, 1/3)", "equivalent_wavevectors": 12, "frequency_cm-1": 36, "speed_km_per_s": 4.3, "lifetime_ps": 7.5, "percent_of_heat": 2.5}, {"branch": 3, "at": "q = (1/13, 0, 1/3)", "equivalent_wavevectors": 12, "frequency_cm-1": 26, "speed_km_per_s": 2.5, "lifetime_ps": 30, "percent_of_heat": 2.1}, {"branch": 1, "at": "q = (1/13, 0, 0)", "equivalent_wavevectors": 6, "frequency_cm-1": 17, "speed_km_per_s": 2.4, "lifetime_ps": 31, "percent_of_heat": 2.1}, {"branch": 2, "at": "q = (1/13, 0, 1/3)", "equivalent_wavevectors": 12, "frequency_cm-1": 21, "speed_km_per_s": 2.6, "lifetime_ps": 14, "percent_of_heat": 1.6}, {"branch": 6, "at": "q = (0, 0, 1/3)", "equivalent_wavevectors": 2, "frequency_cm-1": 36, "speed_km_per_s": 4.3, "lifetime_ps": 32, "percent_of_heat": 1.2}], "heat_capacity_weighted_anharmonic_linewidth_percent_of_frequency": 2.5, "that_linewidth_without_four_phonon_scattering_percent": 1.4, "cubic_forces_at_classical_thermal_displacements_percent_of_harmonic": 26, "four_phonon_percent_of_heat_carrying_phonons_scattering": 15, "tunnelling_percent_of_conductivity": 11}, "ground_state": {"method": "r²SCAN+rVV10", "program": "dft", "energy_above_hull_meV_per_atom": 37, "magnetic_order": "none"}, "notes_on_the_results": {"notes": ["The conductivity would be 21% higher without four-phonon scattering, and unchanged in the relaxation-time approximation.", "Our own correction for the longest sound waves, which phono3py's mesh samples poorly, gives 6% of the conductivity.", "The grains' walls are taken to scatter every phonon. The conductivity in grains includes 0.25 W/(m K) of tunnelling, which was calculated again with the walls' scattering added to the modes' widths. The values by axis within one grain include tunnelling.", "Tunnelling isn't calculated again for the mean values without four-phonon scattering and with one isotope of each element, but is held at 0.25 W/(m K).", "By the fitted force constants, the lowest optical mode at Γ is 34 cm⁻¹, moving the atoms mostly perpendicular to c, with 46% of its kinetic energy on Ba, 44% on Se (38% on Se1) and 10% on Ca (10% on Ca2); and the lowest mode of the waves that double the cell, at A, is 18 cm⁻¹, moving the atoms mostly perpendicular to c, with 55% of its kinetic energy on Se (28% on Se1 and 27% on Se2), 25% on Ba and 21% on Ca (14% on Ca2). Under 40 cm⁻¹ the fit can be off by tens of cm⁻¹, and can hide a weak instability. A mode can be low because its atoms are heavy, so these shares needn't show which atom is held most loosely.", "A separate calculation of its harmonic spectrum, by frozen waves, found no imaginary mode at its own wavevectors."]}, "run_times": {"this_property": ["Drawing of randomly displaced supercells: 1 s on 4 vCPUs (AMD EPYC).", "r²SCAN+rVV10 single point, 58 runs: from 14 s (64 atoms, 6 k-points) to 58 s (80 atoms, 12 k-points) on 16 vCPUs (AMD EPYC), summing to 24 min.", "r²SCAN DFPT permittivity and Born charges with their ground state (16 atoms, 27 k-points, further k-points of its own for the field's response): 34 s on 16 vCPUs (AMD EPYC).", "phono3py and FourPhonon, phonon Boltzmann transport with three-phonon scattering and randomly sampled four-phonon processes, after a fit of force constants to given forces (16 atoms, 507 three-phonon q-points): 3.4 min on 16 vCPUs (AMD EPYC).", "Together these used 7.6 vCPU-hours."]}}